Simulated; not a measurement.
{"formula": "Sb8Se3S9", "space_group": "P-1", "property": "self-trapping of a carrier as a small polaron", "of": {"carrier": "hole"}, "method": {"name": "r²SCAN+rVV10 supercell at one k-point, searched from several distortions in PBEsol, with the carrier's self-interaction avoided by taking its energy from an orbital of the distorted, neutral cell and its forces from a run with a twentieth of it", "program": "VASP 6.6.1, with our DFT code for the permittivities", "known_error": "In 34 cases in oxides and halides, of which only three were free holes, it agreed with measurement on whether a carrier traps itself."}, "notes": ["Only a few of the crystal's bonds and sites were distorted, so a trap elsewhere isn't ruled out.", "The values leave out spin–orbit coupling.", "The remaining notes are on the crystal's structure and ground state.", "The gap in r²SCAN+rVV10 is typically 20 to 30% too narrow, by our tests."], "structure": {"cell": {"a": 7.746, "b": 11.295, "c": 12.222, "alpha": 90.31, "beta": 108.35, "gamma": 90}, "sites": [["Sb", "2i", 0.0511, 0.4671, 0.3536], ["Sb", "2i", 0.113, 0.3342, 0.9701], ["Sb", "2i", 0.1396, 0.8228, 0.5312], ["Sb", "2i", 0.2049, 0.96, 0.1508], ["Sb", "2i", 0.3083, 0.0334, 0.8532], ["Sb", "2i", 0.3606, 0.168, 0.473], ["Sb", "2i", 0.3928, 0.6721, 0.0293], ["Sb", "2i", 0.4448, 0.5336, 0.6462], ["Se", "2i", 0.0186, 0.1958, 0.7832], ["Se", "2i", 0.0961, 0.8691, 0.944], ["Se", "2i", 0.2711, 0.3048, 0.2863], ["S", "2i", 0.0633, 0.0613, 0.3783], ["S", "2i", 0.1461, 0.3757, 0.5458], ["S", "2i", 0.187, 0.5591, 0.1204], ["S", "2i", 0.2284, 0.6893, 0.7044], ["S", "2i", 0.3143, 0.4431, 0.8739], ["S", "2i", 0.3492, 0.6203, 0.4515], ["S", "2i", 0.3983, 0.1231, 0.0468], ["S", "2i", 0.4345, 0.9414, 0.6212], ["S", "2i", 0.4776, 0.8063, 0.2051]], "relaxed_in": "r²SCAN+rVV10", "starting_structure": "an ordered model of a disordered alloy, made by putting other elements into a structure from the Materials Project or the Crystallography Open Database and relaxing it with the learned potential PET-OMat"}, "values": {"trapping_energy_eV": 0.0}, "ground_state": {"method": "r²SCAN+rVV10", "program": "our DFT code", "energy_above_hull_meV_per_atom": 4, "magnetic_order": "none"}, "notes_on_the_results": {"notes": ["The supercell has 80 atoms, and its images lie 12.2 Å apart. In that cell, at one mean-value k-point, away from Γ, VASP relaxed seven starting distortions with PBEsol, in which none bound the hole, and then the likeliest of them with r²SCAN+rVV10. In r²SCAN+rVV10, at that k-point, the undistorted cell's highest filled orbital is 39% on S, 38% on Se and 23% on Sb, counting only what lies within spheres about the atoms.", "No self-trapped hole was found. From the likeliest starting structure it spread too far to count as localised in both functionals, even when the forces that it exerts on the atoms were artificially increased. So the trapping energy is given as 0. A large polaron, wider than the cell, isn't ruled out.", "A starting distortion around a single atom was calculated for S, Se and Sb. A lower state may have been missed, since the starting structures covered two of the nine sites of S, one of the three sites of Se and one of the eight sites of Sb."]}, "run_times": {"this_property": ["Our DFT code, r²SCAN single point, 2 runs (40 atoms): 12 s (12 k-points) and 31 s (45 k-points) on 16 vCPUs (AMD EPYC).", "Our DFT code, r²SCAN single point with band energies, 5 runs (40 atoms, 12 k-points): from 18 s (bands at 15 k-points) to 62 s (bands at 69 k-points) on 16 vCPUs (AMD EPYC), summing to 3.3 min.", "Our DFT code, r²SCAN DFPT Γ-point phonons, permittivity and Born charges with their ground state (40 atoms, 24 k-points, further k-points of its own for the field's response): 13 min on 16 vCPUs (AMD EPYC).", "Our DFT code, r²SCAN DFPT Γ-point phonons with their ground state (40 atoms, 90 k-points): 33 min on 16 vCPUs (AMD EPYC).", "pydefect, finite-size charge corrections, 2 runs: 3 to 6 s each on 4 vCPUs (AMD EPYC)."]}}